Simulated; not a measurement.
{"material": "Hf0.5Zr0.5O2 with Ga on 6.25% of the cation sites and compensating vacancies on 1.56% of the O sites, as a (111) film at +3% biaxial strain", "series": ["Hf0.5Zr0.5O2 with 2 X on cation sites and 1 anion vacancy, in a cell of 32 formula units, as a (111) film at +3% strain: the element X changes", "Hf0.5Zr0.5O2 with 2 Ga on cation sites and 1 anion vacancy, in a cell of 32 formula units, as a (111) film: the strain changes", "Fluorite oxides with 2 Ga on cation sites and 1 anion vacancy, in a cell of 32 formula units, as a (111) film at +3% strain: the host changes"], "method": "Plane-wave PAW DFT in our DFT code, with static nuclei, in a neutral periodic cell of 32 formula units, Hf15Zr15Ga2O63. Structures were searched with the learned potential PET-MAD, which also proposed the steps, and relaxed on r²SCAN+rVV10's forces at the k-point (¼, ¼, ¼). Values in r²SCAN, PBEsol and LDA are each relaxed again in that functional, on its own lattice, and HSE06's are single points on the r²SCAN+rVV10 structures. Energies, gaps and charges are taken on four k-points that include Γ, after a search for lower electronic states, which also tries spin in the main method, and in the others if the gap is narrow. A gap is between the last filled and the first empty level there, a defect's included. The smooth cutoff is centred at 570 eV, or 510 eV in HSE06. The film is a bulk cell with no surfaces, whose plane is held at this strain from the same composition's stress-free polar phase (positive is tensile). It can stretch and shear out of that plane. The polar phase's long axis is a, its polar and spacer layers alternate along b, and its polar axis is c. Space groups are those of the pure oxides. Each phase was tested for a plateau by relaxing its atoms further, towards 0.001 eV/Å, and then its cell if they moved, and any fall of over 0.5 meV per formula unit was kept. The cations are in one fixed quasi-random arrangement. Coordinations are Hoppe's effective ones, with their weighted bond lengths. PET-MAD tried each compensating vacancy or guest anion on each site in turn, separately in each stress-free phase. The search for the tetragonal phase leans against forms in which Hf and Zr lose their eighth bond, and of two searches for a sevenfold phase, one that keeps it whole is preferred to one that half collapses. Each rival phase is clamped to the same plane, in the lowest of the orientations that fit it best. The polar phase has the film's named orientation, and is listed again in its own lowest one, which is the fair match for its rivals. Lattices are in the first one's axes. The orientations that are tried follow the pure phase's shape and symmetry, so with dopants or vacancies an untried one can lie lower. The other methods keep the main one's orientations, which needn't be their lowest, as the functionals differ in how far they favour a denser one. A phase that wasn't found may last in an orientation that fits less well. Two cells' levels are lined up by the mean electrostatic potential at their O atoms. There is no vibrational, surface or interface energy.", "known_errors": ["The checks against measurements give mean differences, for r²SCAN+rVV10 unless another method is named. Our marks were set beforehand. A value's is in brackets, and changes between compositions or stresses have to be within 50% of their size, with 80% going the right way.", "The polar phase's lattice constants, against measured ones of HfO2 with Ce, Y or Zr and of ZrO2: 0.6% off on 16 values (mark 1%). This met our marks.", "The HSE06 gap, against a film of Hf0.5Zr0.5O2: 6% too high on 1 value (mark 10%). This met our marks.", "The tetragonal phase's energy over the monoclinic's at 0 K, against the heats of that change in hot HfO2 and ZrO2: 28% too high on 2 values (mark 30%); the change is 98% off. This missed our marks.", "Whether the dopants with which one lab found a high remanent polarisation (Y, La, Sr, Ba, Nd, Sm and Er) favour polar over monoclinic HfO2, at 6.25%, more than those with a low one (Al, Ga, In, Mg, Co and Ni): 42 of 42 pairs go the right way. This met our marks. The order within either group wasn't tested.", "Which way HfO2's phases move with more Y, Sr, Ba, Mg or Ce, against experiment: 5 of 6 go the right way. This met our marks. The wrong one is Mg's.", "Other dopants weren't checked, nor the effects of vacancies or strain.", "VASP's r²SCAN+rVV10 differs by 6% on 23 energies (of 36 meV per formula unit on average).", "In undoped crystals, on 33 energies (of 47 meV per formula unit on average), the differences from the RPA are 6% for r²SCAN+rVV10, 33% for r²SCAN, 13% for PBEsol, 35% for LDA and 50% for HSE06.", "A doped cell's stress-free phases are searched twice, the second time harder. So a lower form may remain.", "Another quasi-random arrangement of the dopants changed 84 energies between phases by 24% on average, and 28 meV per formula unit at most."], "doubts": ["Some of these results are doubtful; see the notes after them."], "energy_over_the_monoclinic_phase_meV_per_formula_unit": {"antipolar orthorhombic (Pbca)": {"r²SCAN+rVV10": 40.3, "r²SCAN": 51.8, "PBEsol": 48.7, "LDA": 39.4, "HSE06": 48.7, "methods_agree_on_the_sign": "yes"}, "tetragonal (P4₂/nmc)": {"r²SCAN+rVV10": 19.0, "r²SCAN": 22.2, "PBEsol": 27.0, "LDA": 18.4, "HSE06": 21.0, "methods_agree_on_the_sign": "yes"}, "best-oriented polar": {"r²SCAN+rVV10": 39.9, "r²SCAN": 46.4, "PBEsol": 45.3, "HSE06": 42.1, "methods_agree_on_the_sign": "yes among these, but there is no value in LDA"}}, "lowest_of_these": {"r²SCAN+rVV10": "monoclinic", "r²SCAN": "monoclinic", "PBEsol": "monoclinic", "LDA": "monoclinic", "HSE06": "monoclinic"}, "phases": {"polar orthorhombic (Pca2₁)": {"search": "PET-MAD relaxed 1 start, of which 0 kept this phase, and r²SCAN+rVV10 refined 1.", "not_found": "In r²SCAN+rVV10 it distorted past our own limits for counting it as that phase, or changed its variant. It ended 0.28 Å rms from the pure polar phase, with 4 atoms over 0.7 Å from its sites, and 32% of the way to the monoclinic phase. That end lies at +22.2 meV per formula unit from the monoclinic phase."}, "monoclinic (P2₁/c)": {"search": "PET-MAD relaxed 19 starts, of which 19 kept this phase, and r²SCAN+rVV10 refined 2.", "r²SCAN+rVV10": {"a_b_c_A": [5.146, 5.306, 4.979], "angles_deg": [91.1, 95.7, 91.4], "volume_per_cation_site_A3": 33.81, "by_element": {"Ga": {"coordination": 5.1, "bond_A": 1.993, "bader_charge_e": 1.99}, "Hf": {"coordination": 6.6, "bond_A": 2.125, "bader_charge_e": 2.72}, "Zr": {"coordination": 6.5, "bond_A": 2.135, "bader_charge_e": 2.68}, "O": {"coordination": 3.3, "bond_A": 2.12, "bader_charge_e": -1.35}}, "mean_stress_in_the_plane_GPa": 0.2}, "r²SCAN": {"a_b_c_A": [5.171, 5.314, 4.994], "angles_deg": [91.2, 95.6, 91.4]}, "PBEsol": {"a_b_c_A": [5.141, 5.305, 4.969], "angles_deg": [91.1, 95.7, 91.3]}, "LDA": {"a_b_c_A": [5.088, 5.27, 4.928], "angles_deg": [91.1, 95.7, 91.3]}, "gap_eV": {"r²SCAN+rVV10": 4.25, "r²SCAN": 4.32, "PBEsol": 3.75, "LDA": 3.72, "HSE06": 5.4}, "lowest_sites_found": [{"what": "anion vacancy", "bonded_sites": ["Ga", "Hf", "Zr"], "nearest_dopant_A": 2.1}]}, "antipolar orthorhombic (Pbca)": {"search": "PET-MAD relaxed 22 starts, of which 22 kept this phase, and r²SCAN+rVV10 refined 4.", "r²SCAN+rVV10": {"a_b_c_A": [5.277, 5.077, 5.123], "angles_deg": [92.2, 92.4, 92.5], "volume_per_cation_site_A3": 34.22, "by_element": {"Ga": {"coordination": 4.5, "bond_A": 1.956, "bader_charge_e": 1.99}, "Hf": {"coordination": 6.7, "bond_A": 2.148, "bader_charge_e": 2.73}, "Zr": {"coordination": 6.5, "bond_A": 2.156, "bader_charge_e": 2.68}, "O": {"coordination": 3.3, "bond_A": 2.139, "bader_charge_e": -1.35}}, "mean_stress_in_the_plane_GPa": 9.6}, "r²SCAN": {"a_b_c_A": [5.288, 5.092, 5.138], "angles_deg": [92.1, 92.5, 92.6]}, "PBEsol": {"a_b_c_A": [5.27, 5.072, 5.116], "angles_deg": [92.2, 92.4, 92.5]}, "LDA": {"a_b_c_A": [5.228, 5.03, 5.073], "angles_deg": [92.2, 92.3, 92.5]}, "gap_eV": {"r²SCAN+rVV10": 4.26, "r²SCAN": 4.25, "PBEsol": 3.73, "LDA": 3.75, "HSE06": 5.39}, "lowest_sites_found": [{"what": "anion vacancy", "bonded_sites": ["Ga", "Zr", "Zr"], "nearest_dopant_A": 2.2}]}, "tetragonal (P4₂/nmc)": {"search": "PET-MAD relaxed 27 starts, of which 27 kept this phase, and r²SCAN+rVV10 refined 1.", "r²SCAN+rVV10": {"a_b_c_A": [5.247, 5.095, 5.108], "angles_deg": [92.1, 92.9, 92.7], "volume_per_cation_site_A3": 34.03, "by_element": {"Ga": {"coordination": 4.2, "bond_A": 1.904, "bader_charge_e": 1.99}, "Hf": {"coordination": 6.0, "bond_A": 2.103, "bader_charge_e": 2.72}, "Zr": {"coordination": 6.6, "bond_A": 2.158, "bader_charge_e": 2.7}, "O": {"coordination": 3.1, "bond_A": 2.115, "bader_charge_e": -1.35}}, "mean_stress_in_the_plane_GPa": 3.8, "rms_shift_from_the_pure_phase_A": 0.29, "share_of_Hf_and_Zr_with_eight_bonds_of_those_that_vacancies_allow": 0.5}, "r²SCAN": {"a_b_c_A": [5.266, 5.105, 5.123], "angles_deg": [92.1, 92.9, 92.7]}, "PBEsol": {"a_b_c_A": [5.234, 5.091, 5.104], "angles_deg": [92.1, 92.9, 92.7]}, "LDA": {"a_b_c_A": [5.181, 5.054, 5.061], "angles_deg": [92.1, 93.0, 92.7]}, "gap_eV": {"r²SCAN+rVV10": 4.52, "r²SCAN": 4.58, "PBEsol": 4.01, "LDA": 3.96, "HSE06": 5.68}, "lowest_sites_found": [{"what": "anion vacancy", "bonded_sites": ["Ga", "Hf", "Hf", "Hf"], "nearest_dopant_A": 2.5}]}, "best-oriented polar": {"search": "PET-MAD relaxed 21 starts, of which 18 kept this phase, and r²SCAN+rVV10 refined 2.", "r²SCAN+rVV10": {"a_b_c_A": [5.133, 5.09, 5.248], "angles_deg": [90.6, 92.6, 94.1], "volume_per_cation_site_A3": 34.16, "by_element": {"Ga": {"coordination": 5.1, "bond_A": 1.976, "bader_charge_e": 2.0}, "Hf": {"coordination": 6.4, "bond_A": 2.134, "bader_charge_e": 2.73}, "Zr": {"coordination": 6.3, "bond_A": 2.14, "bader_charge_e": 2.68}, "O": {"coordination": 3.2, "bond_A": 2.128, "bader_charge_e": -1.35}}, "mean_stress_in_the_plane_GPa": 6.4}, "r²SCAN": {"a_b_c_A": [5.147, 5.103, 5.267], "angles_deg": [90.5, 92.6, 94.1]}, "PBEsol": {"a_b_c_A": [5.126, 5.085, 5.239], "angles_deg": [90.6, 92.6, 94.1]}, "gap_eV": {"r²SCAN+rVV10": 4.03, "r²SCAN": 4.07, "PBEsol": 3.61, "HSE06": 5.17}}, "non-polar orthorhombic (Pbcn)": {"not_found": "It wasn't found without stress, so it wasn't tried as a film."}}, "r²SCAN+rVV10_structure_of_the_polar_start's_end": {"cell_A": [[10.563, -0.128, -0.263], [-0.238, 10.227, -0.263], [-0.238, -0.128, 10.16]], "fractional_positions": {"Ga": "0.0018 0.0137 0.0094; 0.2277 0.4831 0.2689", "Hf": "0.0169 0.0203 0.5077; 0.9908 0.2571 0.7746; 0.0110 0.5137 0.4930; 0.9928 0.7733 0.2716; 0.2681 0.2475 0.5013; 0.2578 0.7348 0.4881; 0.4792 0.2443 0.2540; 0.4845 0.2676 0.7754; 0.5343 0.5132 0.0063; 0.5090 0.5123 0.4936; 0.4927 0.7675 0.2774; 0.7301 0.9922 0.7641; 0.7581 0.2407 0.9907; 0.7711 0.2396 0.5075; 0.7819 0.7419 0.0042", "Zr": "0.9826 0.2398 0.2465; 0.0284 0.5149 0.0100; 0.9841 0.7481 0.7502; 0.2287 0.0090 0.2466; 0.2476 0.0109 0.7408; 0.2541 0.2437 0.0082; 0.2283 0.5085 0.7428; 0.2890 0.7182 0.0196; 0.5065 0.0115 0.9970; 0.5159 0.0187 0.5078; 0.4802 0.7404 0.7502; 0.7282 0.0112 0.2422; 0.7395 0.4830 0.2688; 0.7323 0.5109 0.7419; 0.7593 0.7427 0.4928", "O": "0.1288 0.1443 0.1308; 0.1118 0.1427 0.3792; 0.1595 0.1364 0.6246; 0.1050 0.1074 0.8831; 0.0624 0.4019 0.1780; 0.1778 0.4078 0.4327; 0.0614 0.4073 0.6633; 0.1596 0.3809 0.8979; 0.1982 0.5841 0.1180; 0.1081 0.6379 0.3664; 0.1325 0.6450 0.6220; 0.1256 0.6552 0.8821; 0.0749 0.9016 0.1446; 0.1554 0.8902 0.4001; 0.0722 0.9083 0.6761; 0.3792 0.1054 0.1286; 0.3603 0.1050 0.3836; 0.4038 0.1204 0.6372; 0.3549 0.1187 0.8824; 0.3127 0.3398 0.1882; 0.4278 0.3407 0.4278; 0.3183 0.3485 0.6805; 0.4209 0.3504 0.9431; 0.4476 0.6492 0.1147; 0.3590 0.6041 0.3638; 0.3792 0.6094 0.6175; 0.3729 0.5966 0.8748; 0.3189 0.8442 0.1837; 0.4138 0.8490 0.4363; 0.3126 0.8444 0.6638; 0.3952 0.8583 0.9085; 0.6307 0.1456 0.1215; 0.6121 0.1439 0.3758; 0.6644 0.1190 0.6207; 0.6024 0.1334 0.8696; 0.5646 0.4034 0.1807; 0.6751 0.4057 0.4408; 0.5602 0.4108 0.6691; 0.6622 0.3895 0.9028; 0.6969 0.6000 0.1111; 0.6109 0.6339 0.3669; 0.6309 0.6448 0.6206; 0.6189 0.6466 0.8757; 0.5632 0.9073 0.1632; 0.6542 0.8903 0.4032; 0.5623 0.9011 0.6756; 0.6728 0.9021 0.9316; 0.8804 0.1026 0.1120; 0.8613 0.1076 0.3740; 0.9153 0.1371 0.6186; 0.8506 0.1265 0.8597; 0.8149 0.3351 0.1686; 0.9139 0.3557 0.4103; 0.8188 0.3485 0.6813; 0.9204 0.3530 0.9354; 0.9429 0.6516 0.1141; 0.8646 0.6196 0.3672; 0.8819 0.6105 0.6175; 0.8686 0.6123 0.8719; 0.8190 0.8485 0.1826; 0.9149 0.8581 0.4351; 0.8168 0.8459 0.6713; 0.9297 0.8637 0.9152"}}, "notes_on_the_results": {"doubts": ["The cell that is listed as tetragonal is so only on average. It has distorted with the cell's own period, and only 50% of the Hf and Zr that could have eight bonds keep them. An undistorted tetragonal phase would lie higher.", "The cell that is listed as the best-oriented polar phase is strongly distorted, and lies 36% of the way to the tetragonal phase.", "In LDA, the best-oriented polar phase distorted past our own limits for counting it as that phase. It ended 0.31 Å rms from the pure polar phase, with 3 atoms over 0.7 Å from its sites, and 49% of the way to the tetragonal phase."]}, "run_times": ["one phase's search with PET-MAD, and its r²SCAN+rVV10 relaxations in our DFT code, 5 runs (95 atoms): 739 to 1,706 s each on 4 vCPUs (AMD EPYC).", "one phase's search with PET-MAD, and its r²SCAN+rVV10 relaxations in our DFT code, 5 runs (95 atoms): 730 to 2,903 s each on 8 vCPUs (AMD EPYC).", "tighter r²SCAN+rVV10 relaxations of the phases in our DFT code, 5 runs (95 atoms): 51 to 174 s each on 8 vCPUs (AMD EPYC, Intel Xeon).", "one phase's r²SCAN+rVV10 relaxations in our DFT code as a clamped film, with starts and steps from PET-MAD, 5 runs (95 atoms): 165 to 472 s each on 8 vCPUs (AMD EPYC).", "r²SCAN+rVV10 single points in our DFT code, with a search for lower electronic states and Bader charges (95 atoms): 2,316 s on 8 vCPUs (Intel Xeon).", "the phases, bands and saddle relaxed again in r²SCAN, in our DFT code, with steps from PET-MAD (95 atoms): 197 s on 8 vCPUs (AMD EPYC).", "tighter r²SCAN relaxations of the phases in our DFT code (95 atoms): 639 s on 8 vCPUs (Intel Xeon).", "r²SCAN single points in our DFT code, with a search for lower electronic states (95 atoms): 221 s on 8 vCPUs (AMD EPYC).", "the phases, bands and saddle relaxed again in PBEsol, in our DFT code, with steps from PET-MAD (95 atoms): 193 s on 8 vCPUs (AMD EPYC).", "tighter PBEsol relaxations of the phases in our DFT code (95 atoms): 321 s on 8 vCPUs (Intel Xeon).", "PBEsol single points in our DFT code, with a search for lower electronic states (95 atoms): 112 s on 8 vCPUs (Intel Xeon).", "the phases, bands and saddle relaxed again in LDA, in our DFT code, with steps from PET-MAD (95 atoms): 184 s on 8 vCPUs (AMD EPYC).", "tighter LDA relaxations of the phases in our DFT code (95 atoms): 103 s on 8 vCPUs (AMD EPYC).", "LDA single points in our DFT code, with a search for lower electronic states (95 atoms): 92 s on 8 vCPUs (AMD EPYC).", "HSE06 single points in our DFT code, with a search for lower electronic states (95 atoms): 36 s on one H100."]}